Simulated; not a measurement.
{"material": "amorphous SiO₂/largely crystalline HfO₂ with an oxide layer of 75% Y and 25% Sc", "family": "dipole layers between amorphous silica and largely crystalline hafnia", "design": {"dopant": "Y", "codopant": "Sc", "share": 25}, "added_cations_1e14_per_cm2": {"Sc": 1.81, "Y": 5.44}, "method": "Learned potentials made this structure. NEP89 quenched the two films, and PET-MAD relaxed them, and then, with every mass set to 25 u, melted the middle of the stack at 5000 K, held it at 3200 K for 4.5 ps, cooled it to 1400 K in 9 ps and then to 100 K, and relaxed it. r²SCAN at 500 eV (PAW, Γ point, dipole correction) then relaxed it for up to 12 steps, towards 0.12 eV/Å. Atoms tagged 0 stayed where the potentials put them, and those tagged 2 moved as one body. The undoped stacks' and crystalline oxides' values were calculated beforehand in the DFT code, with the same PAW files. A threshold shift is the vacuum step of a blank, which is the same stack with a layer of HfO₂, less this stack's.", "check_against_measurements": "This method missed its check: for six elements, differences between mean shifts were 0.32 V off, where 0.25 was allowed and predicting no change gives 0.44. That supports a large change's direction, and not its size. The other quantities are unchecked. Measured with Sc alone, in other stacks: −0.05 V for a whole film of its oxide, with fixed charge taken out (Adachi et al., ECS Transactions 11(4), 157, 2007). Measured with Y alone, in other stacks: −0.14 V for 0.1 nm of its oxide, and −0.22 V for 0.7 nm (Zheng et al., IEEE Transactions on Electron Devices, 2022).", "limits": "There is no silicon channel, gate metal or fixed charge, and the layer was put at the interface by hand. The potentials have no explicit long-range electrostatics. PET-MAD's energies favour large dipoles more than r²SCAN's do, so it probably exaggerates differences between layers. The slab's free faces can set its gap. The melt's height is fixed by an assumed volume for each oxide, which the added thickness mostly repeats.", "note": "This is one small glass. Its step scatters from glass to glass by 0.6 to 1.2 V, depending on the layer, so only the mean of many is a prediction. A state's shares are as the DFT code divides it among the atoms, and another division would give other shares.", "zero_of_the_shifts": "The blank only adds HfO₂ to HfO₂, which should shift nothing, yet its vacuum step lies 0.26 ± 0.05 V from that of the stack with no layer, for an unknown cause. So the zero of these shifts is unsure by about that much, and those from the blank were mostly more negative than the measured ones.", "threshold_shift_of_all_cells_V": {"mean": -0.371, "standard_error": 0.071, "cells": 128, "mean_from_the_stack_with_no_layer": -0.106}, "r2SCAN": {"vacuum_step_hafnia_less_silica_eV": -1.082, "slab_gap_eV": 3.968, "highest_filled_state_shares": {"O": 0.93, "Si": 0.0, "Hf": 0.01, "Y": 0.01, "Sc": 0.04}, "lowest_empty_state_shares": {"O": 0.4, "Si": 0.0, "Hf": 0.6, "Y": 0.0, "Sc": 0.0}, "threshold_shift_V": -0.3, "largest_force_left_eV_per_angstrom": 0.204, "dopants": {"Sc": {"effective_coordination_number": 4.57, "oxygen_bond_angstrom": 2.045, "share_of_its_oxygens_on_Si": 0.33, "share_of_its_oxygens_on_Hf": 0.44}, "Y": {"effective_coordination_number": 4.6, "oxygen_bond_angstrom": 2.232, "share_of_its_oxygens_on_Si": 0.43, "share_of_its_oxygens_on_Hf": 0.57}}, "Si_O_Si_bridges": 43, "oxygens_on_one_Si": 10, "O_O_bonds": 0}, "structure_from_the_learned_potentials": {"cell_angstrom": [10.5, 10.5, 29.0], "elements": "O O O O O O O O Si O Si O O O Si O Si O O Si O Si O O Si Si Si O O O Si O O O Si O Si O O O Si O O O O O O O O Si Si Si Si O Si O O O O Si O O Si O Si O Si O O O Si Si Hf O O Hf Hf O O O O Hf O O O O O Hf O Hf O O O O Hf O O Hf O Hf O Hf O O O O O O Hf O O O O Hf Hf Hf O Hf O O Hf O O O Hf O Hf O O O Hf Hf O O Hf O Hf O O O Hf O Hf O Y O Y O Sc O O Y O O Y O Y Y O O Sc O O O", "tags": "00101010110110110010100000011110010101010110100010100010111100111010101121212222121221211112112121121212221122221211212211212212212211211112121111111111111111111111", "positions_angstrom": [[5.346, 7.885, 5.438], [6.791, 5.822, 5.839], [6.81, 2.202, 9.901], [0.037, 2.566, 6.654], [8.956, 6.028, 12.246], [3.437, 4.273, 8.073], [7.77, 10.381, 10.387], [1.665, 0.792, 5.686], [4.768, 10.481, 12.52], [5.167, 3.97, 11.21], [1.586, 2.216, 6.448], [7.555, 5.026, 10.12], [9.811, 7.546, 10.372], [2.336, 8.826, 7.185], [7.969, 1.141, 9.398], [1.584, 3.0, 9.904], [7.77, 0.373, 6.287], [4.191, 5.452, 5.815], [6.425, 5.803, 12.505], [1.474, 7.513, 7.661], [4.751, 4.382, 13.805], [8.383, 5.905, 6.108], [7.542, 0.557, 7.882], [5.347, 9.317, 7.635], [9.937, 8.491, 5.898], [5.214, 8.133, 8.749], [2.143, 9.734, 5.824], [1.178, 6.087, 11.525], [5.61, 9.374, 11.707], [3.928, 8.256, 9.653], [0.359, 2.136, 10.644], [5.153, 6.782, 7.834], [8.458, 3.424, 7.974], [2.664, 2.063, 13.255], [2.932, 2.97, 8.888], [5.249, 1.426, 11.943], [5.375, 6.476, 6.237], [10.301, 2.989, 11.901], [8.534, 5.994, 7.734], [8.203, 9.233, 14.847], [9.028, 3.075, 6.476], [7.882, 3.647, 12.386], [10.057, 5.024, 9.492], [8.937, 9.77, 5.988], [6.744, 0.85, 16.244], [9.098, 7.178, 5.362], [3.725, 9.862, 5.382], [1.899, 6.135, 6.881], [9.542, 1.658, 9.706], [8.52, 4.809, 8.844], [6.968, 9.088, 10.889], [2.922, 4.879, 6.642], [5.168, 9.394, 6.006], [10.449, 7.977, 7.353], [9.259, 3.141, 13.153], [0.84, 8.941, 5.119], [6.572, 8.135, 9.648], [7.918, 8.394, 11.978], [1.033, 0.833, 11.389], [2.0, 0.69, 12.715], [6.382, 10.398, 5.573], [2.355, 1.893, 7.835], [9.301, 7.61, 11.912], [4.176, 2.271, 9.634], [4.932, 5.097, 12.353], [8.192, 1.866, 5.779], [5.396, 2.448, 10.687], [2.261, 3.598, 5.85], [1.512, 7.058, 9.234], [8.988, 4.465, 5.624], [0.342, 6.28, 10.164], [7.701, 5.108, 11.758], [3.955, 2.442, 23.456], [2.062, 9.631, 17.972], [2.666, 4.196, 23.826], [2.47, 5.972, 19.657], [1.289, 4.194, 22.356], [0.167, 9.445, 22.059], [7.947, 5.938, 21.865], [7.941, 9.44, 21.864], [9.796, 4.246, 14.17], [3.951, 9.442, 23.456], [6.982, 2.506, 18.112], [5.42, 5.944, 22.058], [5.105, 7.693, 23.877], [1.442, 4.151, 20.211], [2.693, 9.443, 21.873], [2.81, 2.556, 19.744], [4.684, 4.15, 16.47], [5.436, 3.938, 18.291], [4.811, 9.69, 16.906], [7.911, 7.691, 23.817], [7.136, 0.655, 20.023], [1.208, 5.949, 18.142], [1.288, 7.696, 22.357], [8.953, 4.437, 19.18], [2.66, 0.693, 23.827], [2.91, 9.323, 19.735], [1.977, 4.626, 15.014], [3.957, 5.942, 23.454], [9.927, 9.771, 19.014], [6.54, 4.194, 22.351], [1.918, 0.669, 20.148], [10.352, 7.695, 23.881], [5.107, 4.193, 23.878], [2.663, 7.696, 23.829], [0.214, 7.43, 15.607], [7.112, 9.32, 18.055], [9.2, 9.442, 23.448], [2.697, 5.946, 21.872], [0.169, 2.445, 22.06], [5.416, 9.445, 22.061], [0.272, 10.103, 16.415], [9.202, 2.444, 23.449], [3.295, 3.271, 14.847], [0.448, 0.752, 18.078], [5.103, 0.694, 23.88], [8.129, 2.575, 19.778], [7.91, 0.696, 23.813], [10.35, 0.694, 23.877], [8.166, 2.237, 15.879], [3.846, 4.442, 19.406], [7.913, 4.196, 23.826], [6.672, 7.721, 20.196], [6.533, 0.695, 22.348], [7.944, 2.452, 21.865], [5.876, 0.59, 18.152], [0.172, 5.946, 22.064], [10.354, 4.192, 23.879], [1.439, 10.289, 13.939], [1.286, 0.694, 22.355], [9.201, 5.942, 23.451], [6.637, 4.142, 20.246], [4.554, 2.034, 18.837], [6.536, 7.694, 22.347], [4.792, 9.75, 19.379], [8.187, 9.214, 19.722], [7.532, 4.06, 15.876], [5.85, 7.5, 16.098], [2.695, 2.441, 21.874], [7.726, 5.941, 19.69], [5.417, 2.445, 22.06], [5.505, 7.977, 18.067], [3.756, 7.382, 18.894], [0.562, 5.893, 13.978], [3.89, 6.269, 12.119], [2.886, 10.24, 15.801], [1.74, 2.398, 18.127], [6.395, 9.488, 15.384], [9.895, 1.931, 19.43], [3.182, 1.708, 16.009], [2.748, 7.798, 11.252], [8.818, 1.844, 14.014], [4.858, 10.203, 14.104], [0.293, 7.989, 17.74], [10.425, 8.048, 12.955], [0.23, 3.956, 18.08], [6.075, 5.43, 15.352], [3.201, 10.162, 12.068], [9.008, 7.358, 19.068], [10.128, 9.209, 14.713], [9.836, 2.194, 16.913], [1.559, 7.759, 20.242], [6.298, 5.883, 18.214]]}, "structure_after_r2SCAN": {"cell_angstrom": [10.5, 10.5, 29.0], "elements": "O O O O O O O O Si O Si O O O Si O Si O O Si O Si O O Si Si Si O O O Si O O O Si O Si O O O Si O O O O O O O O Si Si Si Si O Si O O O O Si O O Si O Si O Si O O O Si Si Hf O O Hf Hf O O O O Hf O O O O O Hf O Hf O O O O Hf O O Hf O Hf O Hf O O O O O O Hf O O O O Hf Hf Hf O Hf O O Hf O O O Hf O Hf O O O Hf Hf O O Hf O Hf O O O Hf O Hf O Y O Y O Sc O O Y O O Y O Y Y O O Sc O O O", "tags": "00101010110110110010100000011110010101010110100010100010111100111010101121212222121221211112112121121212221122221211212211212212212211211112121111111111111111111111", "positions_angstrom": [[5.346, 7.885, 5.438], [6.791, 5.822, 5.839], [6.831, 2.171, 9.894], [0.037, 2.566, 6.654], [8.942, 6.011, 12.304], [3.437, 4.273, 8.073], [7.976, 10.344, 10.296], [1.665, 0.792, 5.686], [4.827, 10.523, 12.332], [5.162, 4.04, 11.047], [1.586, 2.216, 6.448], [7.58, 5.058, 10.125], [9.738, 7.342, 10.253], [2.336, 8.826, 7.185], [8.017, 1.155, 9.361], [1.605, 3.043, 9.893], [7.77, 0.373, 6.287], [4.191, 5.452, 5.815], [6.375, 5.774, 12.476], [1.474, 7.513, 7.661], [4.535, 4.415, 13.596], [8.383, 5.905, 6.108], [7.542, 0.557, 7.882], [5.347, 9.317, 7.635], [9.937, 8.491, 5.898], [5.214, 8.133, 8.749], [2.143, 9.734, 5.824], [1.185, 5.941, 11.45], [5.712, 9.55, 11.432], [3.923, 8.262, 9.648], [0.361, 2.177, 10.574], [5.153, 6.782, 7.834], [8.458, 3.424, 7.974], [2.594, 2.094, 13.095], [2.932, 2.97, 8.888], [5.271, 1.548, 11.962], [5.375, 6.476, 6.237], [10.286, 3.056, 11.811], [8.534, 5.994, 7.734], [8.394, 9.015, 14.55], [9.028, 3.075, 6.476], [7.836, 3.633, 12.352], [10.09, 4.909, 9.414], [8.937, 9.77, 5.988], [6.872, 0.641, 15.871], [9.098, 7.178, 5.362], [3.725, 9.862, 5.382], [1.899, 6.135, 6.881], [9.567, 1.722, 9.627], [8.52, 4.809, 8.844], [7.077, 9.099, 10.745], [2.922, 4.879, 6.642], [5.168, 9.394, 6.006], [10.449, 7.977, 7.353], [9.225, 3.063, 13.052], [0.84, 8.941, 5.119], [6.628, 8.114, 9.552], [7.935, 8.336, 11.859], [0.996, 0.844, 11.281], [2.046, 0.69, 12.536], [6.382, 10.398, 5.573], [2.355, 1.893, 7.835], [9.32, 7.554, 11.803], [4.182, 2.24, 9.604], [4.851, 5.144, 12.192], [8.192, 1.866, 5.779], [5.408, 2.48, 10.636], [2.261, 3.598, 5.85], [1.509, 7.034, 9.223], [8.988, 4.465, 5.624], [0.36, 6.159, 10.096], [7.688, 5.109, 11.757], [4.303, 2.257, 23.021], [2.341, 9.454, 17.583], [3.014, 4.01, 23.391], [2.772, 5.77, 19.246], [1.638, 4.009, 21.921], [0.515, 9.26, 21.624], [8.295, 5.752, 21.43], [8.29, 9.254, 21.43], [9.718, 4.116, 14.162], [4.3, 9.257, 23.021], [7.261, 2.236, 17.733], [5.768, 5.758, 21.623], [5.454, 7.507, 23.442], [1.775, 3.997, 19.81], [3.041, 9.258, 21.438], [3.058, 2.427, 19.3], [4.69, 4.07, 16.182], [5.751, 3.742, 17.855], [5.031, 9.474, 16.596], [8.259, 7.506, 23.382], [7.407, 0.459, 19.636], [1.549, 5.819, 17.714], [1.637, 7.51, 21.922], [9.297, 4.21, 18.593], [3.009, 0.508, 23.392], [3.205, 9.122, 19.329], [1.733, 4.24, 15.173], [4.305, 5.757, 23.019], [10.25, 9.521, 18.699], [6.889, 4.009, 21.916], [2.23, 0.504, 19.697], [10.7, 7.51, 23.446], [5.456, 4.008, 23.443], [3.011, 7.51, 23.394], [0.424, 7.24, 15.258], [7.39, 9.149, 17.638], [9.548, 9.257, 23.013], [3.045, 5.761, 21.437], [0.518, 2.26, 21.625], [5.764, 9.26, 21.626], [0.449, 9.909, 16.142], [9.55, 2.259, 23.014], [3.31, 3.162, 14.763], [0.692, 0.59, 17.802], [5.451, 0.509, 23.445], [8.486, 2.386, 19.345], [8.258, 0.51, 23.378], [10.698, 0.508, 23.442], [8.232, 2.067, 15.686], [4.177, 4.268, 18.987], [8.261, 4.011, 23.391], [7.001, 7.506, 19.76], [6.881, 0.509, 21.913], [8.292, 2.266, 21.43], [6.103, 0.386, 17.822], [0.521, 5.76, 21.63], [10.703, 4.007, 23.444], [1.595, 10.157, 13.693], [1.635, 0.509, 21.92], [9.55, 5.756, 23.016], [6.985, 3.95, 19.799], [4.802, 1.873, 18.394], [6.884, 7.509, 21.912], [5.097, 9.541, 19.048], [8.468, 9.031, 19.303], [7.389, 3.823, 15.71], [6.033, 7.336, 15.739], [3.043, 2.255, 21.439], [8.084, 5.706, 19.222], [5.766, 2.26, 21.625], [5.803, 7.776, 17.744], [4.056, 7.212, 18.534], [0.6, 5.672, 13.782], [3.876, 6.371, 11.972], [3.133, 10.016, 15.508], [1.933, 2.294, 17.691], [6.574, 9.284, 15.054], [10.171, 1.552, 19.231], [3.48, 1.49, 15.674], [2.641, 7.864, 11.193], [8.843, 1.688, 13.777], [4.932, 10.025, 13.853], [0.588, 7.828, 17.424], [10.581, 8.038, 12.642], [0.574, 3.904, 17.192], [6.125, 5.32, 15.03], [3.277, 10.273, 11.814], [9.291, 7.16, 18.602], [10.306, 9.082, 14.462], [9.948, 1.969, 16.656], [1.848, 7.572, 19.811], [6.582, 5.702, 17.803]]}, "run_times": ["melt and quench of 2 cells with the learned potential PET-MAD, 64 runs (164 atoms): 2,374 to 6,176 s each on 4 vCPUs (AMD EPYC, Intel Xeon).", "r²SCAN relaxation, 128 runs (164 atoms): 116 to 1,543 s each on 16 vCPUs (AMD EPYC, Intel Xeon).", "HSE06 single point, 4 runs (164 atoms): 417 to 856 s each on 16 vCPUs (AMD EPYC, Intel Xeon)."]}